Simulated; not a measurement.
{"kind": "a ferroelectric domain wall in a random alloy", "material": "Al₀.₉₁₇Y₀.₀₈₃N", "phase": "wurtzite (P6₃mc), whose non-polar parent has flat hexagonal layers. That phase is assumed, and needn't be the stable one, nor switch in practice", "condition": "on its own relaxed lattice", "wall": "180° wall on (10-10), the zigzag inversion boundary IDB*", "method": "Plane-wave PAW DFT at 0 K, with no applied field and no zero-point energy, in the DFT code, whose builds are named with the runs below. The main method is r²SCAN+rVV10, on whose forces the structures were relaxed. The periodic cell has 216 sites and two walls, and is 25 Å long. It holds one random arrangement (number 2), with the guests spread evenly over the planes, and its lattice is the single domain's, relaxed in the host's shape. The wall's energy is the mean of four walls, from two cells in which the domains have changed places, so that the alloy's local preference for either domain cancels. One wall was then put at four places, 2.7 Å apart, which climbing elastic bands join, with the wall held flat, so that all the rows of atoms in one plane reverse together. A wall that moves row by row meets lower barriers. The learned potential PET-MAD proposed starts and steps. It relaxed 6 shaken copies of each single domain, 11 of each place of the wall and several starting paths for each band, and DFT tried the lowest. A copy of a single domain in which a row had reversed wasn't counted, though in a rich alloy one can be lower. The values in r²SCAN, PBEsol, LDA and HSE06 are single points on the main method's structures, stretched as each one's lattice of the pure host is, which tend to agree better than separate relaxations would. In a rich alloy the pure host's stretch leaves the other methods under stress. The DFT code's energies are on a shifted 2×2×1 k-mesh, at a cutoff of 540 eV (510 in HSE06). Its search for lower electronic states was on for each of those points, which were closed shells, without spin.", "numerical_checks": "One arrangement in a small cell is only a sample. Along one series of AlScN the wall's energy strayed from a smooth trend by up to about 20%. Barriers hold only for the cell that is named, since in AlN eight lone defects' effects on one changed by 100% of their mean size, on average, in a cell of twice the area.", "series": ["The 180° wall on (10-10), the zigzag inversion boundary IDB*, in AlN alloyed with Y, in arrangement 2, changing the share of its Al that is replaced", "The 180° wall on (10-10), the zigzag inversion boundary IDB*, in AlN with about 8% of its Al replaced, in arrangement 2, changing the guests"], "lab_check": "No measured barrier or binding energy was found, nor any directly measured wall energy, so those are unchecked. The main method met five of six marks on walls' structure and gap, which were set beforehand. At GaN's (10-10) wall one domain's Ga layers lie 7.5 pm along c from the other's N layers, against a measured 8 ± 1 (7% less), and the wall expands by 4.7 pm, against 0 ± 4, which is the miss (1.7% of the planes' spacing; Labat et al., doi:10.1021/acsnano.5b03857). That plane is lower than (11-20), as is seen. The gap there is unchanged within 0.4%, where luminescence suggests a fall of 0.55% (arXiv:1607.04036). That met its mark only barely, so small changes of a gap shouldn't be trusted. In GaN with 31% Sc, the steps between facing columns are 2% larger for the metals, and 15% smaller for N, than those imaged in a film that its authors modelled at that share (arXiv:2312.08645).", "wall_energy_mJ_per_m2": {"r²SCAN+rVV10": 170, "r²SCAN": 160, "PBEsol": 168, "LDA": 177, "HSE06": 160}, "mean_barrier_of_the_three_steps_in_both_directions_mJ_per_m2": {"r²SCAN+rVV10": 526, "r²SCAN": 524, "PBEsol": 479, "LDA": 505, "HSE06": 518}, "agreement": "The methods agree on the sign of the wall's energy, and span 10% of the largest value. The methods agree on the sign of the mean barrier to one step of the wall, and span 9% of the largest value.", "frame": "The wall lies in the xy plane, with the domain A above it and B below, and a step moves it upwards, so that B grows. From the non-polar parent, A's cations are shifted against its anions towards +x, and B's towards −x, and at a 90° wall both towards +z as well. A row is a line of atoms along x.", "steps": [{"band": 1, "cations_in_the_rows_that_reverse": {"Al": 11, "Y": 1}, "barrier_upwards_and_downwards_eV": {"r²SCAN+rVV10": [2.913, 3.399], "r²SCAN": [2.927, 3.388], "PBEsol": [2.642, 3.102], "LDA": [2.738, 3.228], "HSE06": [2.878, 3.351]}}, {"band": 2, "cations_in_the_rows_that_reverse": {"Al": 11, "Y": 1}, "barrier_upwards_and_downwards_eV": {"r²SCAN+rVV10": [2.827, 2.928], "r²SCAN": [2.809, 2.914], "PBEsol": [2.609, 2.687], "LDA": [2.719, 2.797], "HSE06": [2.762, 2.861]}}, {"band": 3, "cations_in_the_rows_that_reverse": {"Al": 11, "Y": 1}, "barrier_upwards_and_downwards_eV": {"r²SCAN+rVV10": [3.542, 3.221], "r²SCAN": [3.543, 3.223], "PBEsol": [3.228, 2.945], "LDA": [3.35, 3.056], "HSE06": [3.494, 3.182]}}], "in_r²SCAN+rVV10": {"lattice_Å": {"a": 3.163, "c": 5.036}, "shift_between_the_domains_as_a_share_of_the_pure_host's": 1.0, "wall's_area_in_the_cell_Å2": 95.6, "pure_host's_wall_energy_mJ_per_m2": 257, "bonds_and_charges": {"about": "An ion's neighbours are the counter-ions within 1.27 times the mean of its three shortest bonds.", "in_a_single_domain": {"Al": {"ions_by_number_of_neighbours": {"4": 99}, "shortest_mean_longest_bond_Å": [1.816, 1.902, 2.009], "least_and_most_Bader_charge": [2.49, 2.5]}, "N": {"least_and_most_Bader_charge": [-2.5, -2.18]}, "Y": {"ions_by_number_of_neighbours": {"4": 9}, "shortest_mean_longest_bond_Å": [2.123, 2.177, 2.242], "least_and_most_Bader_charge": [1.95, 1.98]}}, "within_2.9_Å_of_the_walls": {"Al": {"ions_by_number_of_neighbours": {"4": 44}, "shortest_mean_longest_bond_Å": [1.808, 1.897, 2.05], "least_and_most_Bader_charge": [2.49, 2.5]}, "N": {"least_and_most_Bader_charge": [-2.51, -2.35]}, "Y": {"ions_by_number_of_neighbours": {"4": 1, "5": 3}, "shortest_mean_longest_bond_Å": [2.143, 2.269, 2.73], "least_and_most_Bader_charge": [1.97, 1.99]}}}}, "gap_on_the_k-mesh,_which_misses_Γ,_in_a_single_domain_and_with_the_walls_eV": {"r²SCAN+rVV10": [4.7, 4.5], "HSE06": [5.51, 5.32]}, "structure_in_r²SCAN+rVV10": {"about": "The atoms within 2.9 Å of the plane where the domains were joined, in Å.", "cell": [[10.071, 0.0, 0.0], [0.0, 9.488, 0.0], [-0.039, 1.55, 24.698]], "atoms": ["Al -0.328 6.331 -1.842", "N 2.805 6.345 -1.849", "Al -0.295 -0.084 -1.861", "N 2.750 0.001 -1.817", "Al -0.270 3.274 -1.886", "N 2.755 3.188 -1.862", "Al 4.713 6.358 -1.916", "N 7.852 6.345 -1.866", "Al 4.682 -0.048 -1.741", "N 7.929 -0.245 -1.937", "Al 4.693 3.223 -1.892", "N 7.958 3.436 -1.992", "Al 2.175 7.890 -0.947", "N 0.267 7.877 -0.958", "Al 2.159 1.606 -0.974", "N 0.124 1.599 -0.985", "Al 2.217 4.781 -0.958", "N 0.320 4.786 -0.933", "Al 7.230 7.846 -0.963", "N 5.298 7.841 -0.938", "Y 7.481 1.613 -0.940", "N 5.191 1.637 -1.002", "Al 7.246 4.816 -1.010", "N 5.335 4.789 -1.168", "Al 0.296 7.898 0.939", "N 2.185 7.900 0.944", "Al 0.286 1.603 0.950", "N 2.164 1.619 0.918", "Al 0.333 4.765 0.962", "N 2.382 4.784 0.977", "Al 5.342 7.956 0.910", "N 7.298 7.923 0.979", "Al 5.287 1.596 0.899", "N 7.200 1.574 1.239", "Y 5.112 4.831 0.968", "N 7.403 4.749 0.916", "Al 2.758 9.500 1.719", "N -0.252 9.491 1.813", "Al 2.776 3.118 1.880", "N -0.277 3.182 1.839", "Al 2.780 6.438 1.928", "N -0.265 6.331 1.856", "Al 7.929 9.475 1.908", "N 4.585 9.513 1.453", "Al 7.871 3.193 1.910", "N 4.643 2.973 1.945", "Al 7.895 6.327 1.850", "N 4.661 6.673 2.077"]}, "run_times": ["r²SCAN+rVV10 relaxation of the unit cell, with starts or steps proposed by the learned potential PET-MAD, and its Berry phases (4 atoms): 26 s on 8 vCPUs (AMD EPYC).", "r²SCAN+rVV10 relaxations and elastic bands of a clean wall in the DFT code, with starts or steps proposed by the learned potential PET-MAD (36 atoms): 259 s on 8 vCPUs (AMD EPYC).", "r²SCAN+rVV10 single points, with a search for lower electronic states (36 atoms): 39 s on 8 vCPUs (AMD EPYC).", "r²SCAN+rVV10 relaxations of the alloy's two single domains, in the DFT code, with starts or steps proposed by the learned potential PET-MAD (216 atoms): 224 s on 16 vCPUs (AMD EPYC).", "r²SCAN+rVV10 relaxations of the alloy with the wall at one place, in the DFT code, with starts or steps proposed by the learned potential PET-MAD, 5 runs (216 atoms): 121 to 189 s each on 16 vCPUs (AMD EPYC).", "r²SCAN+rVV10 elastic bands of one step of the wall, in the DFT code, with starts or steps proposed by the learned potential PET-MAD, 3 runs (216 atoms): 811 to 1,119 s each on 16 vCPUs (AMD EPYC).", "r²SCAN+rVV10 single points, with a search for lower electronic states (216 atoms): 826 s on 16 vCPUs (AMD EPYC).", "r²SCAN relaxation of the unit cell, with starts or steps proposed by the learned potential PET-MAD, and its Berry phases (4 atoms): 22 s on 8 vCPUs (AMD EPYC).", "r²SCAN single points, with a search for lower electronic states (216 atoms): 711 s on 16 vCPUs (AMD EPYC).", "PBEsol relaxation of the unit cell, with starts or steps proposed by the learned potential PET-MAD, and its Berry phases (4 atoms): 20 s on 8 vCPUs (AMD EPYC).", "PBEsol single points, with a search for lower electronic states (216 atoms): 239 s on 16 vCPUs (AMD EPYC).", "LDA relaxation of the unit cell, with starts or steps proposed by the learned potential PET-MAD, and its Berry phases (4 atoms): 17 s on 8 vCPUs (AMD EPYC).", "LDA single points, with a search for lower electronic states (216 atoms): 271 s on 16 vCPUs (AMD EPYC).", "HSE06 relaxation of the unit cell, with starts or steps proposed by the learned potential PET-MAD (4 atoms): 19 s on 8 vCPUs (AMD EPYC).", "HSE06 single points, with a search for lower electronic states (216 atoms): 127 s on one H200."]}